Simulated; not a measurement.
{"formula": "La3Ti3O8Se2", "space_group": "P2_1/m", "property": "Bader charges", "method": {"name": "r²SCAN+U (U = 1.4 eV on Ti), with Bader's analysis of the density", "program": "our DFT code", "known_error": "In our tests on over 100 crystals, our DFT code's and VASP's mean charges of an element differed by 0.01 e in the median, and by about 0.3 e at most, in perchlorates, where our DFT code's match a calculation with all the electrons."}, "notes": ["Sites are numbered by element in the order of the structure's list, and are given only where an element's atoms differ by 0.05 e or more.", "A Bader charge is not an oxidation state: in a salt it's usually smaller, and in an alloy it also counts how the atoms share the space.", "Our own script averages the atoms' charges, and gives any maximum of the density on a bond between two like atoms of a non-metal or metalloid to those atoms.", "The remaining notes are on the crystal's structure and ground state.", "r²SCAN+U can choose the wrong magnetic order, or give one to a crystal that really has none.", "A U can give moments to a compound with one d electron that really has none, as it does the metal SrVO₃, and VO₂, whose ions really pair."], "values": {"mean_charges_e": {"La": 2.07, "Ti": 2.23, "O": -1.3, "Se": -1.26}, "charges_of_unlike_sites_e": {"La1": 2.05, "La2": 2.13, "La3": 2.03, "Ti1": 2.07, "Ti2": 2.3, "Ti3": 2.3, "O1": -1.34, "O2": -1.22, "O3": -1.31, "O4": -1.32, "O5": -1.34, "O6": -1.33, "O7": -1.23, "O8": -1.28}, "mean_basin_volumes_Å3": {"La": 19.1, "Ti": 7.7, "O": 13.8, "Se": 32.6}}, "structure": {"cell": {"a": 9.955, "b": 3.976, "c": 13.831, "beta": 110.99}, "sites": [["La", "2e", 0.1142, 0.25, 0.1648], ["La", "2e", 0.1819, 0.25, 0.591], ["La", "2e", 0.3293, 0.25, 0.917], ["Ti", "2e", 0.4526, 0.25, 0.4056], ["Ti", "2e", 0.5488, 0.25, 0.2305], ["Ti", "2e", 0.7818, 0.25, 0.5992], ["O", "2e", 0.2524, 0.25, 0.422], ["O", "2e", 0.3795, 0.25, 0.2512], ["O", "2e", 0.4063, 0.25, 0.7652], ["O", "2e", 0.5276, 0.25, 0.087], ["O", "2e", 0.5705, 0.25, 0.5646], ["O", "2e", 0.64, 0.25, 0.383], ["O", "2e", 0.8565, 0.25, 0.7374], ["O", "2e", 0.9108, 0.25, 0.5311], ["Se", "2e", 0.8211, 0.25, 0.9806], ["Se", "2e", 0.8633, 0.25, 0.2528]], "relaxed_in": "r²SCAN+U (U = 1.4 eV on Ti)", "starting_structure": "a guess, made by putting other elements into another crystal's structure, and relaxing or resizing it with learned potentials"}, "ground_state": {"method": "r²SCAN+U", "program": "our DFT code", "energy_above_hull_meV_per_atom": 0, "magnetic_order": "antiferromagnetic"}, "run_times": {"this_property": ["Our DFT code, r²SCAN+U single point with Bader charges (64 atoms, 48 k-points, spin-polarised): 3.9 min on 32 vCPUs (Intel Xeon)."]}}